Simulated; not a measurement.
{"formula": "FeRhAu", "space_group": "Cmcm", "property": "orbital make-up of the electronic states", "method": {"name": "r²SCAN, with Löwdin's projections of the states", "program": "our DFT code", "known_error": "In our tests on 61 crystals, our DFT code and VASP agreed within 0.05 eV on a centre and 1 point on a share nine times in ten, but another choice of orbitals often changes a share by 10 to 60% of itself, and typically moves a centre by 0.1 eV, or by 0.3 for an early metal's d and 0.7 for a metal's p."}, "notes": ["Our DFT code projects the states on free atoms' orbitals, made orthogonal by Löwdin's method, and our own script averages over energy, so counts and shares are approximate.", "A shell's centre is the mean energy of the middle 80% of its filled states, over all its element's atoms, and its marks are the means around their 10% and 90% points. Its count includes its share of the bonds, so a formally empty shell has one too.", "Energies are from the Fermi level, and states are counted down to −12 eV. A shell may have gaps between its marks, so its centre is a mean and needn't be a level. Weight in a distant band can pull a mark far out, and the centre too.", "Densities of states are of both spins, and are converged to about 5%, except beside narrow peaks and in dips. Those at the Fermi level are averaged over about 0.1 eV, so beside a steep edge they take in its tail.", "The rest of the states lies in shells that aren't named, such as most elements' outer s, or in no orbital, as between the atoms. Most metals' empty p shells aren't projected on, so their neighbours' counts and shares take in part of that weight.", "These states are calculated without spin–orbit coupling, which would split Au 5d.", "The remaining notes are on the crystal's structure and ground state.", "r²SCAN puts the magnetic metals Cr, Fe and Co too low in energy beside many of their compounds, so one that has been made can seem unstable, most of all where that element is among its competing phases.", "The magnetic orders were compared without spin–orbit coupling, which is strong on Rh, and can change which is lowest.", "r²SCAN can give a metal moments that are too large, or that the real one lacks, and can choose the wrong order."], "structure": {"cell": {"a": 3.99, "b": 11.004, "c": 4.034}, "sites": [["Fe", "4c", 0, 0.2489, 0.25], ["Rh", "4c", 0, 0.6063, 0.25], ["Au", "4c", 0, 0.9126, 0.25]], "relaxed_in": "r²SCAN", "starting_structure": "a calculated one from the Alexandria database"}, "values": {"filled_shells": {"Fe 3d": {"electrons_per_atom": 6.5, "centre_eV": -3.62, "lower_mark_eV": -5.7, "upper_mark_eV": -1.2}, "Rh 4d": {"electrons_per_atom": 8.5, "centre_eV": -2.43, "lower_mark_eV": -5.3, "upper_mark_eV": -1.0}, "Au 5d": {"electrons_per_atom": 9.7, "centre_eV": -4.91, "lower_mark_eV": -6.4, "upper_mark_eV": -2.3}}, "states_at_the_fermi_level_per_eV_per_atom": 0.46, "mean_states_per_eV_per_atom_in_ranges_from_the_fermi_level": {"−1.5 to 0 eV": 0.89, "−0.3 to 0 eV": 0.48, "0 to 0.3 eV": 0.45, "0 to 1.5 eV": 0.87}, "shares_at_the_fermi_level_percent": {"Rh 4d": 35, "Fe 3d": 33, "Au 5d": 7, "the rest": 25}, "states_at_the_fermi_level_per_eV_per_atom_of_its_element": {"Fe 3d": 0.45, "Rh 4d": 0.47, "Au 5d": 0.096}}, "ground_state": {"method": "r²SCAN", "program": "our DFT code", "energy_above_hull_meV_per_atom": 107, "magnetic_order": "ferromagnetic"}, "notes_on_the_results": {"notes": ["Within 1.5 eV of the Fermi level the density of states, per eV and atom and averaged over about 0.1 eV, is highest (1.73) at the lower end of that range. Within 1.5 eV of the Fermi level it is lowest (0.42) at +0.10 eV."]}, "run_times": {"this_property": ["Our DFT code, r²SCAN single point with density of states (6 atoms, 900 k-points, 5,184-point k-mesh for the density of states, spin-polarised): 75 s on 16 vCPUs (Intel Xeon)."]}}